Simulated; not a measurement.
{"formula": "Sc2IrGa3", "space_group": "P6_3/mmc", "property": "Bader charges", "method": {"name": "r²SCAN, with Bader's analysis of the density", "program": "our DFT code", "known_error": "In our tests on over 100 crystals, our DFT code's and VASP's mean charges of an element differed by 0.01 e in the median, and by about 0.3 e at most, in perchlorates, where our DFT code's match a calculation with all the electrons."}, "notes": ["A Bader charge is not an oxidation state: in a salt it's usually smaller, and in an alloy it also counts how the atoms share the space.", "Our own script averages the atoms' charges, and gives any maximum of the density on a bond between two like atoms of a non-metal or metalloid to those atoms.", "Electrons between the atoms, as in an electride, count as an atom's unless the density has a maximum there.", "The values leave out spin–orbit coupling."], "caution": "The crystal's structure or ground state is in some doubt; see the notes after the results.", "values": {"mean_charges_e": {"Sc": 1.49, "Ir": -1.96, "Ga": -0.34}, "mean_basin_volumes_Å3": {"Sc": 11.8, "Ir": 25.2, "Ga": 16.9}}, "structure": {"cell": {"a": 5.236, "c": 8.379}, "sites": [["Sc", "4f", "1/3", "2/3", 0.0534], ["Ir", "2a", 0, 0, 0], ["Ga", "6h", 0.831, 0.662, 0.25]], "relaxed_in": "r²SCAN", "starting_structure": "a calculated one from the Open Quantum Materials Database"}, "ground_state": {"method": "r²SCAN", "program": "our DFT code", "energy_above_hull_meV_per_atom": 24, "magnetic_order": "none"}, "notes_on_the_results": {"notes": ["The remaining notes are on the crystal's structure and ground state.", "The ground state's bands, in r²SCAN, touch or overlap only slightly, and that functional can close a real gap.", "Spin–orbit coupling takes the ground state's density of states at the Fermi level from 0.16 to 0.19 per eV per atom."]}, "run_times": {"this_property": ["Our DFT code, r²SCAN single point with Bader charges (12 atoms, 600 k-points): 39 s on 4 vCPUs (AMD EPYC)."]}}